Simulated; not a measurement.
{"material": "amorphous Sc₀.₇Tb₀.₃O₁.₅ on SiGe", "family": "amorphous insulators on silicon, germanium and other cubic channels", "design": {"channel": "SiGe", "host": "Sc", "guest": "Tb", "share": 0.3, "nitrogen": 0}, "what": "one cell of amorphous Sc₀.₇Tb₀.₃O₁.₅", "formula": "Sc28Tb12O60", "method": "Quenched from the melt with the learned potential PET-MAD, which also gave the vibrations, and relaxed with its cell in r²SCAN (our DFT code). The gap with vibrations is from one snapshot, so its difference from the gap at rest is noisy. A gap is at Γ. It passes over one filled level for every 20 anions, and up to as many empty ones that are spread over fewer than ten atoms. Our DFT code is version 0.2.0, and VASP is version 6.6.1, in our patched build r10. PET-MAD gives forces in two ways, as the gradient of its energy and by a quicker direct prediction, which needn't agree with it. This cell was quenched with the gradient, and the glasses in the method's own check against measurements with the direct forces. The optical permittivity is from r²SCAN in VASP.", "check_against_measurements": {"summary": "This method failed its check, against internal photoemission from one group on 12 channels and photoemission from seven groups on silicon. Between channels, a change in the insulator's conduction edge over the channel's valence edge was 0.68 eV off (root mean square), where 0.5 was allowed and predicting no change gives 0.70. A change of insulator was 0.69 eV off for electrons, against 0.64, and 0.87 for holes, against 0.92. Without silica, both were about twice as far off as predicting no change. Against internal photoemission, the conduction edges of insulators other than silica lay 0.5 eV too low on silicon, on average, and 0.5 eV too high on germanium. Barriers for holes were 0.7 eV too high on average, and Al₂O₃'s and HfO₂'s on silicon 0.9 to 2.3 eV too high. Nine of the alloy channels weren't compared, SiGe among them. The channel's gap, which the barrier for electrons subtracts, is unchecked, as are the density, the permittivity and the bonds.", "properties": {}}, "known_limit": "Where our DFT code holds a lanthanide's 4f shell in the core, it uses pslibrary's PAW files with an added f projector. That projector was set by agreement with VASP, so a repeat in VASP isn't wholly independent.", "caveats": ["The learned potential treated Tb as Y. DFT has Tb with its 4f shell in the core, so the edges leave out any 4f levels.", "By our own rule, a cell is partly crystallised if its cations' strongest Bragg peak is over half a perfect crystal's. Glassy ones have 0.15 to 0.4 of it, and some lie between.", "The hybrid's gaps of these glasses can miss those of real films by about 2 eV either way. Silica's is 9.9 eV against a measured 8.9 (Afanas'ev and Stesmans, 2000)."], "quench_ps": 14.4, "partly_crystallised": false, "density_g_cm3": 5.174, "optical_permittivity_zz": 4.048, "gap_ev": {"r2scan": 4.417, "hse06": 5.509, "dielectric_dependent_pbe0": 6.229, "dielectric_dependent_pbe0_with_vibrations": 5.924}, "cations": {"Sc": {"anions_around": 5.643, "median_bond_angstrom": 2.109}, "Tb": {"anions_around": 6.5, "median_bond_angstrom": 2.307}}, "largest_force_left_ev_angstrom": 0.025, "structure_from_learned_potential": {"lattice_angstrom": [[10.942, 0.0, 0.0], [0.0, 10.942, 0.0], [0.0, 0.0, 10.942]], "sites_fractional": [["O", 0.3305, 0.4609, 0.3838], ["Sc", 0.9636, 0.0086, 0.7128], ["Sc", 0.2848, 0.9604, 0.5856], ["O", 0.6738, 0.8056, 0.4497], ["Sc", 0.1353, 0.8056, 0.7875], ["O", 0.2493, 0.2995, 0.8705], ["Tb", 0.3598, 0.3687, 0.0303], ["Sc", 0.6148, 0.2052, 0.2322], ["O", 0.3136, 0.1467, 0.604], ["Tb", 0.6203, 0.5135, 0.7213], ["Sc", 0.8897, 0.6461, 0.8055], ["O", 0.971, 0.0846, 0.0334], ["O", 0.4799, 0.4878, 0.1392], ["O", 0.5149, 0.6898, 0.739], ["O", 0.5244, 0.7096, 0.997], ["Sc", 0.1438, 0.6433, 0.0792], ["O", 0.8117, 0.0632, 0.6253], ["O", 0.4637, 0.4476, 0.6068], ["Sc", 0.819, 0.7772, 0.562], ["O", 0.2575, 0.6887, 0.2274], ["O", 0.9659, 0.3203, 0.2307], ["Sc", 0.4327, 0.0646, 0.9879], ["O", 0.9747, 0.6185, 0.9711], ["O", 0.961, 0.7957, 0.7008], ["O", 0.2062, 0.78, 0.9617], ["O", 0.2507, 0.5333, 0.97], ["O", 0.3323, 0.0022, 0.3996], ["O", 0.4848, 0.9645, 0.5986], ["O", 0.0214, 0.1837, 0.7511], ["Sc", 0.5322, 0.7931, 0.5797], ["Tb", 0.3611, 0.6817, 0.8711], ["Tb", 0.9074, 0.4413, 0.0893], ["O", 0.9751, 0.4935, 0.7372], ["O", 0.7617, 0.5946, 0.1521], ["O", 0.5693, 0.5476, 0.3851], ["O", 0.9166, 0.3258, 0.568], ["Tb", 0.0389, 0.6931, 0.3422], ["O", 0.504, 0.7473, 0.2663], ["Sc", 0.5464, 0.8449, 0.123], ["Tb", 0.2793, 0.5576, 0.5563], ["O", 0.5048, 0.2098, 0.0718], ["O", 0.2324, 0.3216, 0.169], ["O", 0.2495, 0.0983, 0.0207], ["Sc", 0.6906, 0.6616, 0.3235], ["Sc", 0.1351, 0.3947, 0.3013], ["O", 0.6748, 0.3215, 0.3535], ["Tb", 0.7718, 0.2081, 0.4875], ["Sc", 0.79, 0.0177, 0.0027], ["Sc", 0.414, 0.5839, 0.2742], ["O", 0.8552, 0.6243, 0.4177], ["Sc", 0.1472, 0.459, 0.8224], ["Tb", 0.2803, 0.1412, 0.2455], ["O", 0.2167, 0.3903, 0.6575], ["Sc", 0.6453, 0.7844, 0.8626], ["O", 0.1044, 0.0316, 0.2375], ["O", 0.7574, 0.1332, 0.8733], ["Sc", 0.1063, 0.1834, 0.9178], ["Tb", 0.6351, 0.0522, 0.7195], ["O", 0.4493, 0.2274, 0.3332], ["O", 0.4972, 0.1579, 0.8337], ["O", 0.0964, 0.0192, 0.5826], ["O", 0.08, 0.9705, 0.8537], ["Sc", 0.5094, 0.3829, 0.4327], ["Sc", 0.9274, 0.5065, 0.5485], ["O", 0.2953, 0.8559, 0.7322], ["O", 0.7318, 0.8396, 0.1872], ["Sc", 0.0523, 0.9772, 0.4078], ["O", 0.0538, 0.5399, 0.202], ["Sc", 0.478, 0.1016, 0.4683], ["Sc", 0.8977, 0.3203, 0.7706], ["Tb", 0.3947, 0.2877, 0.716], ["Sc", 0.8591, 0.7366, 0.079], ["Sc", 0.6353, 0.2735, 0.9161], ["Sc", 0.9485, 0.1481, 0.2086], ["O", 0.7216, 0.3488, 0.7649], ["O", 0.0046, 0.3455, 0.9297], ["O", 0.5141, 0.4294, 0.8854], ["O", 0.0168, 0.7884, 0.1534], ["Sc", 0.6216, 0.532, 0.034], ["O", 0.7618, 0.0972, 0.1672], ["O", 0.4055, 0.958, 0.1494], ["Sc", 0.765, 0.9506, 0.3318], ["O", 0.8191, 0.8408, 0.9352], ["O", 0.914, 0.8561, 0.4164], ["O", 0.5901, 0.9474, 0.9549], ["O", 0.2068, 0.6242, 0.7448], ["Sc", 0.3322, 0.8291, 0.3317], ["O", 0.6344, 0.0683, 0.374], ["O", 0.7235, 0.6124, 0.8844], ["O", 0.0911, 0.5324, 0.4641], ["O", 0.7885, 0.6092, 0.6437], ["Tb", 0.1265, 0.2313, 0.5756], ["O", 0.1636, 0.8299, 0.4221], ["O", 0.1507, 0.2297, 0.3848], ["Tb", 0.1211, 0.9405, 0.0551], ["O", 0.3818, 0.7336, 0.4879], ["O", 0.5762, 0.2135, 0.5795], ["O", 0.7205, 0.3718, 0.0427], ["O", 0.8947, 0.0877, 0.3741], ["O", 0.6885, 0.8512, 0.6962]]}, "structure_after_r2scan": {"lattice_angstrom": [[10.694, 0.037, 0.025], [0.037, 11.207, -0.089], [0.025, -0.089, 11.048]], "sites_fractional": [["O", 0.3277, 0.4628, 0.3756], ["Sc", 0.9685, 0.0081, 0.7143], ["Sc", 0.2778, 0.9635, 0.5836], ["O", 0.6704, 0.8048, 0.4522], ["Sc", 0.1413, 0.7959, 0.7878], ["O", 0.2498, 0.3002, 0.8692], ["Tb", 0.3603, 0.3668, 0.0309], ["Sc", 0.6124, 0.1943, 0.2404], ["O", 0.313, 0.1478, 0.6031], ["Tb", 0.6203, 0.5162, 0.7201], ["Sc", 0.894, 0.642, 0.8019], ["O", 0.9744, 0.0889, 0.0346], ["O", 0.4687, 0.5044, 0.1283], ["O", 0.513, 0.6894, 0.7397], ["O", 0.5321, 0.7169, 0.9984], ["Sc", 0.1416, 0.6461, 0.0801], ["O", 0.8118, 0.0638, 0.634], ["O", 0.4684, 0.4447, 0.5971], ["Sc", 0.8202, 0.7725, 0.5616], ["O", 0.2525, 0.6961, 0.2315], ["O", 0.9635, 0.3198, 0.2258], ["Sc", 0.4389, 0.0707, 0.9909], ["O", 0.9771, 0.6201, 0.9692], ["O", 0.9646, 0.7863, 0.6992], ["O", 0.2168, 0.775, 0.9615], ["O", 0.2419, 0.5256, 0.9747], ["O", 0.3285, 0.0012, 0.4004], ["O", 0.4811, 0.9637, 0.598], ["O", 0.0237, 0.1802, 0.755], ["Sc", 0.5274, 0.7942, 0.5854], ["Tb", 0.3685, 0.6566, 0.8834], ["Tb", 0.9096, 0.4438, 0.088], ["O", 0.9741, 0.4891, 0.7351], ["O", 0.7626, 0.5999, 0.1504], ["O", 0.5718, 0.545, 0.3696], ["O", 0.916, 0.3254, 0.5696], ["Tb", 0.0427, 0.6931, 0.343], ["O", 0.5043, 0.7501, 0.2609], ["Sc", 0.5488, 0.8499, 0.1231], ["Tb", 0.2809, 0.5566, 0.5581], ["O", 0.5099, 0.2149, 0.0773], ["O", 0.2297, 0.3141, 0.1658], ["O", 0.2507, 0.0976, 0.0183], ["Sc", 0.6898, 0.6666, 0.321], ["Sc", 0.1359, 0.3924, 0.2983], ["O", 0.6741, 0.3133, 0.3569], ["Tb", 0.7689, 0.2023, 0.495], ["Sc", 0.7935, 0.0225, 0.0027], ["Sc", 0.4111, 0.5902, 0.2737], ["O", 0.8551, 0.6274, 0.42], ["Sc", 0.1467, 0.4555, 0.8225], ["Tb", 0.2813, 0.1375, 0.2431], ["O", 0.2176, 0.3886, 0.6556], ["Sc", 0.6465, 0.788, 0.8616], ["O", 0.1033, 0.0276, 0.2363], ["O", 0.7569, 0.139, 0.8793], ["Sc", 0.1069, 0.1882, 0.9212], ["Tb", 0.6302, 0.0497, 0.7258], ["O", 0.4453, 0.2252, 0.3397], ["O", 0.4952, 0.1672, 0.8412], ["O", 0.0919, 0.0255, 0.5777], ["O", 0.0786, 0.9599, 0.8532], ["Sc", 0.5059, 0.3879, 0.4216], ["Sc", 0.9262, 0.5043, 0.5466], ["O", 0.2898, 0.8501, 0.7136], ["O", 0.7328, 0.8398, 0.1908], ["Sc", 0.0521, 0.9751, 0.4055], ["O", 0.058, 0.539, 0.2028], ["Sc", 0.4725, 0.1022, 0.4746], ["Sc", 0.8979, 0.3188, 0.7678], ["Tb", 0.3984, 0.2882, 0.7119], ["Sc", 0.8576, 0.7387, 0.0756], ["Sc", 0.6378, 0.2778, 0.9173], ["Sc", 0.9493, 0.1486, 0.2127], ["O", 0.7182, 0.3497, 0.7662], ["O", 0.0032, 0.3475, 0.9265], ["O", 0.5068, 0.4464, 0.8828], ["O", 0.0176, 0.7868, 0.1515], ["Sc", 0.6223, 0.5402, 0.032], ["O", 0.7614, 0.0926, 0.1693], ["O", 0.4153, 0.9724, 0.1522], ["Sc", 0.7636, 0.9466, 0.3371], ["O", 0.8186, 0.8467, 0.9388], ["O", 0.9134, 0.8556, 0.4172], ["O", 0.5878, 0.9511, 0.9488], ["O", 0.2111, 0.6168, 0.7495], ["Sc", 0.334, 0.8279, 0.3384], ["O", 0.6322, 0.066, 0.3791], ["O", 0.7259, 0.6173, 0.8825], ["O", 0.0915, 0.5339, 0.4655], ["O", 0.7891, 0.6078, 0.6419], ["Tb", 0.1233, 0.2321, 0.5725], ["O", 0.1651, 0.8307, 0.43], ["O", 0.1474, 0.2314, 0.3807], ["Tb", 0.1239, 0.9392, 0.0505], ["O", 0.3884, 0.7233, 0.4801], ["O", 0.5757, 0.2014, 0.5917], ["O", 0.7188, 0.3834, 0.0375], ["O", 0.8938, 0.0854, 0.3765], ["O", 0.6883, 0.8495, 0.6956]]}, "run_times": ["r²SCAN and HSE06 on the channel's crystal in our DFT code (8 atoms): 40 s on 16 vCPUs (AMD EPYC).", "melt and quench of the insulator on the channel with PET-MAD, 10 runs (229 atoms): 654 to 1,283 s each on 16 vCPUs (AMD EPYC, Intel Xeon).", "r²SCAN relaxation of the stack in our DFT code, 10 runs (229 atoms): 220 to 817 s each on 16 vCPUs (AMD EPYC, Intel Xeon).", "melt, quench and vibrations of the glass with PET-MAD, on its energy's gradient, 6 runs (100 atoms): 3,199 to 3,468 s each on 4 vCPUs (AMD EPYC).", "r²SCAN relaxation of the glass in our DFT code, 6 runs (100 atoms): 87 to 298 s each on 16 vCPUs (AMD EPYC).", "levels of the glass in our DFT code, once with HSE06 and twice with dielectric-dependent PBE0, 6 runs (100 atoms): 228 to 410 s each on 16 vCPUs (AMD EPYC, Intel Xeon)."]}